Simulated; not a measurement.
{"formula": "Y3O3S", "space_group": "R-3", "property": "Seebeck coefficient against doping and temperature", "of": {"carriers": "electrons"}, "method": {"name": "Boltzmann equation at a constant relaxation time, on r²SCAN's bands with spin–orbit coupling", "program": "The DFT code and BoltzTraP2 26.3.1", "known_error": "In our tests on 18 doped crystals with gaps under 1 eV in r²SCAN, it missed 76 measured coefficients by 24 μV/K in the median, and nine in ten by under 100."}, "notes": ["BoltzTraP2 interpolated the bands from 208 k-points that symmetry leaves distinct, and misses further points near the edges by about 1 meV.", "Each mass is that of one parabolic band with as many electrons and the same conductivity or Seebeck coefficient. Those are of the electrons alone, and count the undoped crystal's own among them.", "The values without an axis are for grains of all orientations side by side.", "While one sign of carrier conducts, the coefficient depends on how the relaxation time changes with energy, and not on its length. The second set of values has scattering in proportion to the density of states, which in doped crystals missed measurements by more, nearly always falling short, and sometimes had the wrong sign.", "The highest power factor is sought among the dopings of 10¹⁷ to 10²¹ per cm³ that give the coefficient the carriers' own sign, and leave the Fermi level within 0.5 eV of the gap.", "Doping only moves the Fermi level in the static crystal's bands, which is crude at 10²¹ per cm³. Phonon drag and polarons are left out, and whether the crystal can be so doped or so heated isn't calculated."], "caution": "Some of these results are doubtful; see the notes after them.", "structure": {"cell": {"a": 6.538, "c": 19.648}, "sites": [["Y", "18f", -0.0003, 0.3337, 0.427], ["O", "18f", 0.0009, 0.6695, 0.1228], ["S", "6c", 0, 0, 0.3332]], "relaxed_in": "r²SCAN", "starting_structure": "a calculated one from the Alexandria database"}, "values": {"net_doping_per_cm3": [1e+18, 1e+19, 1e+20, 1e+21], "seebeck_coefficient_microvolt_per_K": {"300 K": [-452, -263, -124, -34], "600 K": [-579, -384, -204, -67], "900 K": [-485, -443, -258, -100]}, "seebeck_coefficient_with_scattering_by_density_of_states_microvolt_per_K": {"300 K": [-372, -182, -44, -11], "600 K": [-480, -286, -118, -21], "900 K": [-481, -353, -173, -36]}, "seebeck_coefficient_by_axis_microvolt_per_K": {"a": {"300 K": [-456, -267, -133, -31], "600 K": [-588, -393, -212, -63], "900 K": [-486, -448, -262, -97]}, "c": {"300 K": [-442, -250, -92, -53], "600 K": [-548, -352, -174, -87], "900 K": [-482, -424, -243, -112]}}, "conductivity_over_relaxation_time_1e18_per_ohm_m_s": {"300 K": [0.045, 0.45, 4.1, 31], "600 K": [0.04, 0.39, 3.7, 29], "900 K": [0.074, 0.35, 3.4, 26]}, "conductivity_over_relaxation_time_by_axis_1e18_per_ohm_m_s": {"a": {"300 K": [0.049, 0.49, 4.7, 39], "600 K": [0.046, 0.46, 4.5, 36], "900 K": [0.089, 0.43, 4.1, 32]}, "c": {"300 K": [0.037, 0.36, 3.0, 16], "600 K": [0.027, 0.26, 2.2, 15], "900 K": [0.043, 0.21, 1.9, 14]}}, "undoped_seebeck_coefficient_microvolt_per_K": {"600 K": -593, "900 K": -423}, "undoped_seebeck_coefficient_with_scattering_by_density_of_states_microvolt_per_K": {"600 K": -746, "900 K": -498}, "undoped_seebeck_coefficient_by_axis_microvolt_per_K": {"a": {"600 K": -584, "900 K": -420}, "c": {"600 K": -625, "900 K": -434}}, "undoped_conductivity_over_relaxation_time_1e18_per_ohm_m_s": {"600 K": 0.0017, "900 K": 0.056}, "undoped_conductivity_over_relaxation_time_by_axis_1e18_per_ohm_m_s": {"a": {"600 K": 0.002, "900 K": 0.067}, "c": {"600 K": 0.0011, "900 K": 0.032}}, "undoped_carriers_of_each_sign_per_cm3": {"600 K": 3.7e+16, "900 K": 1.4e+18}, "fermi_level_above_the_conduction_band_bottom_eV": {"300 K": [-0.07, 0.0, 0.1, 0.31], "600 K": [-0.2, -0.08, 0.06, 0.3], "900 K": [-0.32, -0.19, 0.0, 0.27]}, "conductivity_mass_in_electron_masses": {"300 K": [0.62, 0.63, 0.68, 0.9], "600 K": [0.71, 0.71, 0.75, 0.97], "900 K": [0.81, 0.81, 0.84, 1.1]}, "seebeck_mass_in_electron_masses": {"300 K": [0.73, 0.75, 1.0, 1.2], "600 K": [0.97, 0.99, 1.1, 1.1], "900 K": [1.1, 1.1, 1.1, 1.2]}, "highest_power_factor_over_relaxation_time_1e10_W_per_m_K2_s": {"300 K": 6.6, "600 K": 18, "900 K": 30}, "doping_at_that_power_factor_per_cm3": {"300 K": 2e+20, "600 K": 3e+20, "900 K": 4e+20}, "seebeck_coefficient_at_that_power_factor_microvolt_per_K": {"300 K": -102, "600 K": -132, "900 K": -152}, "gap_of_these_bands_eV": 0.94}, "ground_state": {"method": "r²SCAN", "program": "dft", "energy_above_hull_meV_per_atom": 28, "magnetic_order": "none"}, "notes_on_the_results": {"notes": ["The undoped crystal's own electrons and holes change the coefficient by 10 μV/K or more up to 10¹⁸ per cm³ at 900 K, and the second set's often at heavier doping and lower temperature too. Those values hang on the gap, and on giving electrons and holes the same relaxation time. r²SCAN usually makes a gap too narrow. HSE06 gives these bands a gap of 1.39 eV.", "The bands have a gap of 0.94 eV, against a gap of 0.94 eV without spin–orbit coupling.", "Within 0.3 eV of their bottom, the conduction bands have minima at the zone-boundary point k = (0, 0, 1.5) (one valley), at a point near k = (0, 0, 0.5) (2 valleys, 0.09 eV higher) and at a point near k = (0, 0, 0.92) (2 valleys, 0.22 eV higher). Here k is in the reciprocal axes of the conventional cell. Valleys with a barrier of under 15 meV between them count as one.", "The undoped values hang on the gap, and the coefficient above all on the assumption that electrons and holes have the same relaxation time. At 600 K they hold only for a perfect crystal, since a real one's defects can outnumber so few carriers. At 600 K the coefficient can be tens of μV/K off, since the sums count no state over 18 kT from the Fermi level. At 300 K the gap is too wide for the sums to give them.", "The remaining notes are on the crystal's structure and ground state.", "At its size, the gap in r²SCAN is typically 20 to 40% too narrow, by our tests, and can be under half the real one."]}, "run_times": {"this_property": ["r²SCAN+SOC single point with band energies, 3 runs (14 atoms, 98 k-points): from 6 s (bands at 3 k-points) to 51 s (bands at 210 k-points) on 16 vCPUs, summing to 65 s.", "BoltzTraP2, band interpolation and Boltzmann transport (14 atoms, 5 bands, 208 irreducible k-points): 3 s on 4 vCPUs (Intel Xeon).", "BoltzTraP2, band interpolation and search for valleys (14 atoms, 5 bands, 208 irreducible k-points): 3 s on 4 vCPUs (Intel Xeon).", "Together these used 18 vCPU-minutes."]}}